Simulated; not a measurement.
{"formula": "AgSnVO5", "space_group": "C2/c", "property": "spin–orbit splittings at the band edges", "method": {"name": "r²SCAN with spin–orbit coupling", "program": "dft", "known_error": "In our tests on 11 semiconductors with no atom heavier than tellurium, r²SCAN's split-off energies were typically 5% under the measured ones (in Carrier and Wei, arXiv:cond-mat/0403409), while its gaps are usually too narrow, and its spin splittings have had only one test against measurement (Sakano et al., arXiv:1205.3005)."}, "notes": ["The bands, and so the gap, were made self-consistent with spin–orbit coupling, with no atom moved.", "The crystal has an inversion, which with time reversal keeps every level twofold, so no band's spins are split.", "Coordinates of k are in the reciprocal axes of the conventional cell.", "The remaining notes are on the crystal's structure and ground state.", "r²SCAN puts Cu's and Ag's filled d levels too high, so such a compound's gap is typically 0.8 to 1.5 eV too narrow, and can close."], "structure": {"cell": {"a": 7.106, "b": 9.016, "c": 7.356, "beta": 113.69}, "sites": [["Ag", "4e", 0, 0.3307, 0.25], ["Sn", "4a", 0, 0, 0], ["V", "4e", 0, 0.6734, 0.25], ["O", "4e", 0, 0.0801, 0.25], ["O", "8f", 0.0937, 0.2123, 0.6206], ["O", "8f", 0.1925, 0.4366, 0.9112]], "relaxed_in": "r²SCAN", "starting_structure": "a calculated one from the Alexandria database"}, "values": {"r²SCAN_gap_without_the_coupling_eV": 1.62, "r²SCAN_gap_with_the_coupling_eV": 1.58, "valence_top_at": "zone-boundary point k = (0.5, 0.5, −0.5)", "conduction_bottom_at": "zone-boundary point k = (0, 1, 0)", "valence_spin_splitting_meV": 0, "valence_spin_splitting_coefficient_α_eV_Å": 0, "conduction_spin_splitting_meV": 0, "conduction_spin_splitting_coefficient_α_eV_Å": 0}, "ground_state": {"method": "r²SCAN", "program": "dft", "energy_above_hull_meV_per_atom": 33, "magnetic_order": "none"}, "notes_on_the_results": {"notes": ["Without the coupling, neither edge is a threefold level that lies clear of the other bands, so no split-off energy is given."]}, "run_times": {"this_property": ["r²SCAN+SOC single point with band energies (16 atoms, 45 k-points, with a search for the band edges over many further k-points): 19 s on 16 vCPUs (AMD EPYC)."]}}